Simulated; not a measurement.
{"formula": "InSb", "space_group": "Cmcm", "property": "surface energy and work function", "of": {"face": "(0 1 0)", "termination": "In2Sb2, with InSb at 0.09 Å beneath it as cut"}, "method": {"name": "r²SCAN+rVV10 on a slab", "program": "dft", "known_error": "In our r²SCAN tests, work functions were 0.2 eV too low on average and up to 0.7 (37 faces of 16 crystals), and five elements' mean surface energies within 21% of measurement; compounds' are untested."}, "notes": ["The surface stress is rough: in our test on one face of a metal, it went from 0.8 to 1.9 N/m with the mesh and the thickness.", "The slab is bare and stoichiometric. A learned potential (PET-OMat) chose its cut and starting positions, from which r²SCAN+rVV10 relaxed it. A reconstruction may have been missed, and no other thickness was tried.", "The values leave out spin–orbit coupling.", "The remaining notes are on the crystal's structure and ground state.", "A real form can lie above another if it is made at high pressure or temperature. DFT can also misrank two forms, as r²SCAN puts rutile above anatase, and hcp Co above bcc."], "caution": "Some of these results are doubtful; see the notes after them.", "values": {"surface_energy_J_per_m2": 0.44, "work_function_eV": 4.41, "tensile_surface_stress_averaged_over_directions_N_per_m": 0.9, "outer_atoms_move_out_from_slab_middle_A": {"In": -0.34, "Sb": 0.1}}, "measured": ["Measured on InSb (zincblende, F-43m): work function 4.8 eV (300 K).", "Measured on InSb (zinc blende, F-43m): work function 4.77 eV."], "structure": {"cell": {"a": 6.008, "b": 6.187, "c": 18.036}, "sites": [["In", "4c", 0, 0.0574, 0.25], ["In", "8f", 0, 0.4291, 0.0891], ["Sb", "4c", 0, 0.5546, 0.25], ["Sb", "8f", 0, 0.0707, 0.576]], "relaxed_in": "r²SCAN+rVV10", "starting_structure": "a calculated one from the Materials Project", "slab": {"atoms": 48, "thickness_A": 12.4, "surface_cell": {"a": 6.01, "b": 18.04, "gamma": 90.0}}}, "ground_state": {"method": "r²SCAN+rVV10", "program": "dft", "energy_above_hull_meV_per_atom": 136, "magnetic_order": "none"}, "notes_on_the_results": {"notes": ["The final run, on a finer mesh than the relaxation's, leaves forces of up to 0.08 eV/Å, so the moves are rough.", "The cut breaks 11.1 In–Sb (3.08 to 3.11 Å) bonds per nm², besides 3.7 In–In (3.70 Å) contacts, for the two new faces together.", "The remaining notes are on the crystal's structure and ground state.", "The crystal lies 136 meV per atom above another structure of this formula, a measured one (COD 9008853) in space group F-43m."]}, "run_times": {"this_property": ["The learned potential PET-OMat, first guess at the structure, which DFT may not use (12 atoms): 9 s on 4 vCPUs (Intel Xeon).", "The learned potential PET-OMat, screening and relaxations of candidate slabs, 3 runs (at most 112 atoms): from 89 s (1 face) to 4.3 min (13 faces) on 16 vCPUs, summing to 7.7 min.", "r²SCAN+rVV10 relaxation in a fixed cell (12 atoms, 81 k-points, cell with vacuum, 7 steps): 4 s on one H100 GPU.", "r²SCAN+rVV10 relaxation in a fixed cell (12 atoms, 81 k-points, cell with vacuum, 6 steps): 27 s on 16 vCPUs (Intel Xeon).", "r²SCAN+rVV10 single point, 4 runs (12 atoms): from 36 s (676 k-points) to 89 s (567 k-points) on 4 vCPUs, summing to 4.3 min.", "r²SCAN+rVV10 relaxation in a fixed cell, 2 runs (cell with vacuum): 40 s (48 atoms, 12 k-points, 6 steps) and 2.4 min (36 atoms, 18 k-points, 7 steps) on 16 vCPUs.", "r²SCAN+rVV10 single point, 2 runs: 33 s (12 atoms, 624 k-points) and 86 s (36 atoms, 39 k-points, cell with vacuum) on 16 vCPUs (Intel Xeon).", "r²SCAN+rVV10 single point (48 atoms, 27 k-points, cell with vacuum): 11 min on 4 vCPUs (AMD EPYC 7571).", "Together these used 4.5 vCPU-hours and 4 s of an H100.", "These runs were for 4 cuts of its faces together."]}}